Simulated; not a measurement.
{"formula": "C8H16Au2N8Zn", "space_group": "C2/m", "property": "Raman spectrum", "method": {"name": "harmonic modes at Γ, from force constants by displacements in r²SCAN+rVV10, and Born charges and Raman tensors by perturbation theory in r²SCAN, with Placzek's formula for a powder's areas at 532 nm and 300 K, off resonance", "program": "The DFT code, with our own scripts for the modes, their symmetries and their areas", "known_error": "In our tests on 40 insulators, half of 110 measured Raman lines were met within 1.4%, and nine in ten within 7%; the line of largest area was the one that is measured strongest in 8 of 10 crystals (whose spectra we took from memory), and no efficiency was set against a measured one."}, "notes": ["Strongest means of largest area. Widths aren't calculated, and a narrow line may stand taller.", "Only a few kinds of bond are examined in naming a mode's motion, so it may also stretch others.", "The values leave out spin–orbit coupling.", "The remaining notes are on the crystal's structure and ground state.", "The gap in r²SCAN+rVV10 is typically 20 to 30% too narrow, by our tests.", "With spin–orbit coupling a gap in r²SCAN+rVV10 is usually too narrow, so it needn't be nearer the real one than the gap without."], "caution": "Some of these results are doubtful; see the notes after them.", "values": {"lines_allowed_by_symmetry": 48, "strongest_line_cm-1": 2212, "strongest_line_percent_of_area": 24, "strongest_line_efficiency_1e-9_per_cm_per_sr": 270, "total_efficiency_1e-9_per_cm_per_sr": 1100, "lines": [{"frequency_cm-1": 46, "symmetry": "Bg", "area_percent_of_strongest": null, "kinetic_energy_and_motion": "C 44%, N 43%"}, {"frequency_cm-1": 73, "symmetry": "Bg", "area_percent_of_strongest": "<1", "kinetic_energy_and_motion": "C 50%, N 36%"}, {"frequency_cm-1": 92, "symmetry": "Bg", "area_percent_of_strongest": 11, "kinetic_energy_and_motion": "N 76%, C 24%; shifts CN groups"}, {"frequency_cm-1": 115, "symmetry": "Bg", "area_percent_of_strongest": 13, "kinetic_energy_and_motion": "N 58%, C 36%; shifts CN groups"}, {"frequency_cm-1": 124, "symmetry": "Ag", "area_percent_of_strongest": 7, "kinetic_energy_and_motion": "N 72%, C 25%; shifts CN groups"}, {"frequency_cm-1": 173, "symmetry": "Ag", "area_percent_of_strongest": 15, "kinetic_energy_and_motion": "N 56%, H 25%, C 19%; shifts NH₂ groups"}, {"frequency_cm-1": 194, "symmetry": "Bg", "area_percent_of_strongest": 6, "kinetic_energy_and_motion": "N 60%, C 21%, H 20%; shifts NH₂ groups"}, {"frequency_cm-1": 208, "symmetry": "Bg", "area_percent_of_strongest": 2, "kinetic_energy_and_motion": "N 39%, C 36%, H 25%"}, {"frequency_cm-1": 219, "symmetry": "Ag", "area_percent_of_strongest": 10, "kinetic_energy_and_motion": "C 49%, N 34%, H 16%; shifts C₂H₄ groups"}, {"frequency_cm-1": 237, "symmetry": "Bg", "area_percent_of_strongest": 4, "kinetic_energy_and_motion": "N 67%, C 17%, H 16%; shifts NH₂ groups"}, {"frequency_cm-1": 310, "symmetry": "Bg", "area_percent_of_strongest": 2, "kinetic_energy_and_motion": "C 74%, N 24%; turns CN groups"}, {"frequency_cm-1": 310, "symmetry": "Bg", "area_percent_of_strongest": 5, "kinetic_energy_and_motion": "C 69%, N 31%; turns CN groups"}, {"frequency_cm-1": 324, "symmetry": "Ag", "area_percent_of_strongest": 12, "kinetic_energy_and_motion": "C 61%, N 24%, H 15%; turns CN groups"}, {"frequency_cm-1": 329, "symmetry": "Bg", "area_percent_of_strongest": 2, "kinetic_energy_and_motion": "C 63%, N 35%; turns CN groups"}, {"frequency_cm-1": 340, "symmetry": "Ag", "area_percent_of_strongest": 9, "kinetic_energy_and_motion": "H 39%, C 34%, N 27%"}, {"frequency_cm-1": 434, "symmetry": "Ag", "area_percent_of_strongest": 4, "kinetic_energy_and_motion": "N 72%, H 17%; shifts NH₂ groups"}, {"frequency_cm-1": 451, "symmetry": "Ag", "area_percent_of_strongest": 7, "kinetic_energy_and_motion": "N 58%, C 41%; shifts CN groups"}, {"frequency_cm-1": 478, "symmetry": "Ag", "area_percent_of_strongest": 5, "kinetic_energy_and_motion": "N 58%, C 38%; shifts CN groups"}, {"frequency_cm-1": 499, "symmetry": "Bg", "area_percent_of_strongest": "<1", "kinetic_energy_and_motion": "H 62%, C 25%"}, {"frequency_cm-1": 597, "symmetry": "Ag", "area_percent_of_strongest": 6, "kinetic_energy_and_motion": "H 80%, N 20%; turns NH₂ groups"}, {"frequency_cm-1": 622, "symmetry": "Bg", "area_percent_of_strongest": "<1", "kinetic_energy_and_motion": "H 68%, N 22%; turns NH₂ groups"}, {"frequency_cm-1": 865, "symmetry": "Bg", "area_percent_of_strongest": "<1", "kinetic_energy_and_motion": "H 57%, N 22%, C 21%"}, {"frequency_cm-1": 881, "symmetry": "Ag", "area_percent_of_strongest": 5, "kinetic_energy_and_motion": "C 50%, H 35%, N 15%"}, {"frequency_cm-1": 977, "symmetry": "Ag", "area_percent_of_strongest": 3, "kinetic_energy_and_motion": "H 77%, C 22%"}, {"frequency_cm-1": 1025, "symmetry": "Bg", "area_percent_of_strongest": 3, "kinetic_energy_and_motion": "H 52%, C 30%, N 18%"}, {"frequency_cm-1": 1032, "symmetry": "Ag", "area_percent_of_strongest": 3, "kinetic_energy_and_motion": "H 40%, N 35%, C 25%"}, {"frequency_cm-1": 1069, "symmetry": "Bg", "area_percent_of_strongest": "<1", "kinetic_energy_and_motion": "H 83%"}, {"frequency_cm-1": 1101, "symmetry": "Ag", "area_percent_of_strongest": 7, "kinetic_energy_and_motion": "H 71%, C 21%"}, {"frequency_cm-1": 1131, "symmetry": "Bg", "area_percent_of_strongest": "<1", "kinetic_energy_and_motion": "H 64%, C 18%, N 17%; turns NH₂ groups"}, {"frequency_cm-1": 1292, "symmetry": "Ag", "area_percent_of_strongest": 5, "kinetic_energy_and_motion": "H 85%; bends C₂H₄ groups"}, {"frequency_cm-1": 1302, "symmetry": "Ag", "area_percent_of_strongest": 1, "kinetic_energy_and_motion": "H 66%, C 29%"}, {"frequency_cm-1": 1338, "symmetry": "Bg", "area_percent_of_strongest": 1, "kinetic_energy_and_motion": "H 81%"}, {"frequency_cm-1": 1380, "symmetry": "Bg", "area_percent_of_strongest": 1, "kinetic_energy_and_motion": "H 75%, C 20%; bends C₂H₄ groups"}, {"frequency_cm-1": 1408, "symmetry": "Ag", "area_percent_of_strongest": "<1", "kinetic_energy_and_motion": "H 67%, C 29%"}, {"frequency_cm-1": 1479, "symmetry": "Bg", "area_percent_of_strongest": 3, "kinetic_energy_and_motion": "H 93%; bends C₂H₄ groups"}, {"frequency_cm-1": 1483, "symmetry": "Ag", "area_percent_of_strongest": 2, "kinetic_energy_and_motion": "H 93%; bends C₂H₄ groups"}, {"frequency_cm-1": 1619, "symmetry": "Bg", "area_percent_of_strongest": "<1", "kinetic_energy_and_motion": "H 93%; bends NH₂ groups"}, {"frequency_cm-1": 1627, "symmetry": "Ag", "area_percent_of_strongest": 8, "kinetic_energy_and_motion": "H 92%; bends NH₂ groups"}, {"frequency_cm-1": 2208, "symmetry": "Ag", "area_percent_of_strongest": 42, "kinetic_energy_and_motion": "C 57%, N 43%; stretches C–N"}, {"frequency_cm-1": 2212, "symmetry": "Ag", "area_percent_of_strongest": 100, "kinetic_energy_and_motion": "C 58%, N 42%; stretches C–N"}, {"frequency_cm-1": 3031, "symmetry": "Bg", "area_percent_of_strongest": "<1", "kinetic_energy_and_motion": "H 94%; stretches C–H symmetrically"}, {"frequency_cm-1": 3036, "symmetry": "Ag", "area_percent_of_strongest": 42, "kinetic_energy_and_motion": "H 95%; stretches C–H symmetrically"}, {"frequency_cm-1": 3085, "symmetry": "Ag", "area_percent_of_strongest": 10, "kinetic_energy_and_motion": "H 91%; stretches C–H antisymmetrically"}, {"frequency_cm-1": 3100, "symmetry": "Bg", "area_percent_of_strongest": "<1", "kinetic_energy_and_motion": "H 91%; stretches C–H antisymmetrically"}, {"frequency_cm-1": 3421, "symmetry": "Bg", "area_percent_of_strongest": 4, "kinetic_energy_and_motion": "H 95%; stretches N–H symmetrically"}, {"frequency_cm-1": 3430, "symmetry": "Ag", "area_percent_of_strongest": 30, "kinetic_energy_and_motion": "H 95%; stretches N–H symmetrically"}, {"frequency_cm-1": 3511, "symmetry": "Bg", "area_percent_of_strongest": 2, "kinetic_energy_and_motion": "H 92%; stretches N–H antisymmetrically"}, {"frequency_cm-1": 3514, "symmetry": "Ag", "area_percent_of_strongest": 21, "kinetic_energy_and_motion": "H 92%; stretches N–H antisymmetrically"}], "optical_modes_by_where_symmetry_allows_them": {"Raman": "24Ag + 24Bg", "infrared": "24Au + 30Bu"}, "mean_electronic_permittivity": 3.28}, "structure": {"cell": {"a": 10.383, "b": 13.021, "c": 6.194, "beta": 121.41}, "sites": [["Zn", "2a", 0, 0, 0], ["Au", "2b", 0, 0.5, 0], ["Au", "2d", 0, 0.5, 0.5], ["C", "4h", 0, 0.3479, 0.5], ["C", "4i", 0.2842, 0, 0.8949], ["C", "8j", 0.0847, 0.2156, 0.0929], ["N", "4h", 0, 0.2587, 0.5], ["N", "4i", 0.1615, 0, 0.8541], ["N", "8j", 0.1234, 0.1226, 0.2502], ["H", "8j", 0.0913, 0.1328, 0.3788], ["H", "8j", 0.119, 0.2859, 0.206], ["H", "8j", 0.1433, 0.2122, -0.0107], ["H", "8j", 0.2368, 0.1114, 0.3484]], "relaxed_in": "r²SCAN+rVV10", "starting_structure": "a measured one from the Crystallography Open Database"}, "ground_state": {"method": "r²SCAN+rVV10", "program": "dft", "energy_above_hull_meV_per_atom": 156, "magnetic_order": "none"}, "notes_on_the_results": {"notes": ["Its lines under 50 cm⁻¹ aren't counted among the strongest, in the shares or in the efficiencies. They lie close to the laser's own line, and their areas go nearly as the inverse square of an unsure frequency. As calculated, and in percent of the strongest line above 50 cm⁻¹, the area is 6 at 46 cm⁻¹.", "In the vibration at 2212 cm⁻¹, with the largest move of an atom taken as 0.1 Å, the first-order changes of length include +0.09 to +0.18 Å for C–N (1.16 Å long), −0.10 to −0.05 Å for Au–C (1.98 Å long) and −0.03 to 0.00 Å for Zn–N (2.13 to 2.28 Å long, and changing most at 2.28).", "For the three strongest lines above 50 cm⁻¹, the sites with at least 15% of the kinetic energy are: C1 (46%) and N1 (34%) in the Ag line at 2212 cm⁻¹; C2 (46%) and N2 (34%) in the Ag line at 2208 cm⁻¹; H2 (63%) and H3 (31%) in the Ag line at 3036 cm⁻¹. An element's sites are numbered in the structure's order.", "With a least direct gap of only 2.09 eV in r²SCAN+rVV10, the Raman strengths are rough, and in our test a gap of 1.2 eV gave ZnO the wrong strongest line. They grow fast as a gap narrows, so any error in the gap shows in them, and a laser of 2.33 eV that is near the real gap, or above it, gives other strengths, by resonance.", "In its harmonic spectrum, by frozen waves, a mode at Γ or on the zone's boundary is too soft, beside the calculation's noise, to be sure of its frequency or that it's real.", "The remaining notes are on the crystal's structure and ground state.", "Its volume ends 7% smaller than in the measured structure from which it began. The calculation leaves out thermal and zero-point expansion."]}, "run_times": {"this_property": ["r²SCAN+rVV10 finite-difference Γ-point phonons with their ground state (35 atoms, 45 k-points): 6.5 min on 16 vCPUs (Intel Xeon).", "r²SCAN DFPT permittivity and Born charges with their ground state (35 atoms, 45 k-points, 441-point k-mesh for the density and further k-points of its own for the field's response): 6.3 min on 16 vCPUs (Intel Xeon).", "r²SCAN DFPT Raman tensors and χ⁽²⁾ with their ground state (35 atoms, 36 k-points, 704-point k-mesh for the density and further k-points of its own for the field's response): 23 min on 16 vCPUs (Intel Xeon).", "Together these used 9.5 vCPU-hours."]}}